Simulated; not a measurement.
{"formula": "KLi2Sc3S6", "space_group": "C2/m", "property": "relaxed structure and formation energy", "method": {"name": "r²SCAN", "program": "dft", "known_error": "On compounds other than oxides and halides in our tests, it missed measured formation enthalpies by 0.06 eV per atom and volumes by 1.6% on average. Its competing phases and elements may have used any of our builds. Put on one zero, their energies agreed within 0.13 meV per atom in nine of ten, but about one magnetic run in fifty ended in another state."}, "notes": ["A learned potential took the relaxation's first steps, and DFT finished it. No distortion of lower symmetry was looked for, except any that an order of spins or orbitals brings, so the crystal may be unstable against one.", "The hull is built from a list of measured and predicted phases of these elements, in the same method. Most of those were relaxed by a learned potential and then loosely by DFT, which in a few left the potential's cell as it was.", "In our tests the cohesive energies of 22 transition metals missed by 0.4 eV per atom on average, and a compound carries its elements' errors in proportion.", "A label such as Sc1 counts that element's sites, in the structure's order.", "Our list of phases has no other structure of this formula, so none was compared.", "The gap in r²SCAN is typically 20 to 30% too narrow, by our tests."], "structure": {"cell": {"a": 17.397, "b": 3.751, "c": 7.831, "beta": 107.56}, "sites": [["K", "2a", 0, 0, 0], ["Li", "4i", 0.3172, 0, 0.6552], ["Sc", "2c", 0, 0, 0.5], ["Sc", "4i", 0.3307, 0, 0.1731], ["S", "4i", 0.1619, 0, 0.5859], ["S", "4i", 0.1778, 0, 0.069], ["S", "4i", 0.4861, 0, 0.2756]], "relaxed_in": "r²SCAN", "before_relaxation": {"source": "a calculated one from the Alexandria database", "space_group": "C2/m", "cell": {"a": 17.64, "b": 3.754, "c": 7.815, "beta": 108.02}, "sites": [["K", "2a", 0, 0, 0], ["Li", "4i", 0.313, 0, 0.6602], ["Sc", "2c", 0, 0, 0.5], ["Sc", "4i", 0.3302, 0, 0.1749], ["S", "4i", 0.1609, 0, 0.5817], ["S", "4i", 0.1785, 0, 0.0707], ["S", "4i", 0.4833, 0, 0.2739]]}}, "values": {"formation_energy_eV_per_atom": -1.973, "energy_above_hull_meV_per_atom": 53, "cohesive_energy_eV_per_atom": 4.79, "band_gap_eV": 2.0, "gap_is_direct": false, "least_direct_gap_eV": 2.15, "density_g_per_cm3": 2.59, "volume_Å3_per_atom": 20.3, "magnetic_order": "none", "dimensions_of_bonding": 3, "is_polar": false, "nearest_neighbours_Å": {"Sc–S": 2.53, "Li–S": 2.59, "K–S": 2.92}, "neighbours": {"K": "6 S (4 at 2.92 and 2 at 2.98 Å) [KS₆ octahedron, angles 80 to 100°]", "Li": "5 S (1 at 2.59, 2 at 2.76 and 2 at 2.84 Å) [LiS₅ square pyramid; 1 more S at 3.30 Å]", "Sc1": "6 S (4 at 2.53 and 2 at 2.69 Å) [ScS₆ octahedron, angles 84 to 96°]", "Sc2": "6 S (1 at 2.54, 1 at 2.58 and 4 at 2.64 Å) [ScS₆ octahedron, angles 87 to 93°]", "S1": "3 Li (1 at 2.59 and 2 at 2.76 Å) and 3 Sc (2 at 2.64 and 1 at 2.69 Å)", "S2": "3 Sc (1 at 2.54 and 2 at 2.64 Å), 2 Li at 2.84 Å and 1 K at 2.98 Å", "S3": "3 Sc (2 at 2.53 and 1 at 2.58 Å) and 2 K at 2.92 Å"}, "shortest_distances_of_other_pairs_Å": {"Li–Li": 3.38, "Li–Sc": 3.75, "K–K": 3.75, "Sc–Sc": 3.75, "K–Sc": 3.92, "K–Li": 3.97}, "lowest_mixture_of_other_formulas": [{"formula": "LiScS2", "space_group": "R-3m", "share_of_atoms": 0.667, "formation_energy_eV_per_atom": -2.023, "structure_is_from": "the Materials Project"}, {"formula": "KScS2", "space_group": "R-3m", "share_of_atoms": 0.333, "formation_energy_eV_per_atom": -2.033}], "energy_above_that_mixture_meV_per_atom": 53}, "notes_on_the_results": {"notes": ["Through its 5 S, Li shares edges with 4 Li and 4 Sc, and corners with 7 Sc. Through its 6 S, Sc1 shares edges with 6 Sc, and corners with 6 Li. Through its 6 S, Sc2 shares edges with 4 Li and 6 Sc, and corners with 4 Li. That count leaves out K.", "The formation energy is relative to bcc K, bcc Li, hcp Sc (ferromagnetic in r²SCAN, unlike the real metal; the moments lower that metal by about 40 meV per Sc atom) and orthorhombic S₈.", "No moments survive from a start with parallel spins.", "The band gap is indirect, from Γ to the zone-boundary point k = (1, 0, 0). The least direct gap lies at Γ. Here k is in the reciprocal axes of the conventional cell."]}, "run_times": {"relaxation_and_ground_state": ["The learned potential PET-MAD, first guess at the structure, which DFT may not use (12 atoms): 14 s on 4 vCPUs (Intel Xeon).", "r²SCAN single point, 2 runs (12 atoms): 7 s (36 k-points, spin-polarised) and 12 s (160 k-points) on 4 vCPUs (Intel Xeon).", "r²SCAN relaxation (12 atoms, 36 k-points, 6 steps): 12 s on 4 vCPUs (Intel Xeon).", "r²SCAN single point with band energies (12 atoms, 36 k-points, bands at 88 k-points): 7 s on 16 vCPUs (Intel Xeon).", "r²SCAN single point with band energies (12 atoms, 36 k-points, bands at 10 k-points): 10 s on 4 vCPUs (Intel Xeon).", "Together these used 5.5 vCPU-minutes."]}}